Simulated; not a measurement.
{"formula": "WMo", "space_group": "Imma", "property": "orbital make-up of the electronic states", "method": {"name": "r²SCAN, with Löwdin's projections of the states", "program": "our DFT code", "known_error": "In our tests on 61 crystals, our DFT code and VASP agreed within 0.05 eV on a centre and 1 point on a share nine times in ten, but another choice of orbitals often changes a share by 10 to 60% of itself, and typically moves a centre by 0.1 eV, or by 0.3 for an early metal's d and 0.7 for a metal's p."}, "notes": ["Our DFT code projects the states on free atoms' orbitals, made orthogonal by Löwdin's method, and our own script averages over energy, so counts and shares are approximate.", "A shell's centre is the mean energy of the middle 80% of its filled states, over all its element's atoms, and its marks are the means around their 10% and 90% points. Its count includes its share of the bonds, so a formally empty shell has one too.", "Energies are from the Fermi level, and states are counted down to −17 eV. A shell may have gaps between its marks, so its centre is a mean and needn't be a level. Weight in a distant band can pull a mark far out, and the centre too.", "Densities of states are of both spins, and are converged to about 5%, except beside narrow peaks and in dips. Those at the Fermi level are averaged over about 0.1 eV, so beside a steep edge they take in its tail.", "The rest of the states lies in shells that aren't named, such as most elements' outer s, or in no orbital, as between the atoms. Most metals' empty p shells aren't projected on, so their neighbours' counts and shares take in part of that weight.", "These states are calculated without spin–orbit coupling, which would split W 5d."], "values": {"filled_shells": {"W 5d": {"electrons_per_atom": 4.8, "centre_eV": -3.14, "lower_mark_eV": -5.1, "upper_mark_eV": -1.3}, "Mo 4d": {"electrons_per_atom": 5.2, "centre_eV": -3.08, "lower_mark_eV": -5.2, "upper_mark_eV": -1.2}}, "states_at_the_fermi_level_per_eV_per_atom": 0.45, "mean_states_per_eV_per_atom_in_ranges_from_the_fermi_level": {"−1.5 to 0 eV": 0.5, "−0.3 to 0 eV": 0.44, "0 to 0.3 eV": 0.52, "0 to 1.5 eV": 0.78}, "shares_at_the_fermi_level_percent": {"Mo 4d": 49, "W 5d": 37, "the rest": 14}, "states_at_the_fermi_level_per_eV_per_atom_of_its_element": {"W 5d": 0.33, "Mo 4d": 0.44}}, "structure": {"cell": {"a": 3.159, "b": 4.468, "c": 8.937}, "sites": [["W", "4e", 0, 0.25, 0.1249], ["Mo", "4e", 0, 0.25, 0.625]], "relaxed_in": "r²SCAN", "starting_structure": "a calculated one from the Alexandria database"}, "ground_state": {"method": "r²SCAN", "program": "our DFT code", "energy_above_hull_meV_per_atom": 0, "magnetic_order": "none"}, "notes_on_the_results": {"notes": ["Within 1.5 eV of the Fermi level the density of states, per eV and atom and averaged over about 0.1 eV, is highest (1.11) at the upper end of that range. Within 1.5 eV of the Fermi level it is lowest (0.38) at −0.60 eV."]}, "run_times": {"this_property": ["Our DFT code, r²SCAN single point with density of states (4 atoms, 12×12×12 k-mesh, 22×22×22 k-mesh for the density of states): 19 s on 16 vCPUs (AMD EPYC)."]}}